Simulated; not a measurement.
{"formula": "Na3Cr3TiSe8", "space_group": "R-3m", "property": "orbital make-up of the electronic states", "method": {"name": "r²SCAN, with Löwdin's projections of the states", "program": "our DFT code", "known_error": "In our tests on 61 crystals, our DFT code and VASP agreed within 0.05 eV on a centre and 1 point on a share nine times in ten, but another choice of orbitals often changes a share by 10 to 60% of itself, and typically moves a centre by 0.1 eV, or by 0.3 for an early metal's d and 0.7 for a metal's p."}, "notes": ["Our DFT code projects the states on free atoms' orbitals, made orthogonal by Löwdin's method, and our own script averages over energy, so counts and shares are approximate.", "A shell's centre is the mean energy of the middle 80% of its filled states, over all its element's atoms, and its marks are the means around their 10% and 90% points. Its count includes its share of the bonds, so a formally empty shell has one too.", "Energies are from the valence-band top, and states are counted down to −17 eV. A shell may have gaps between its marks, so its centre is a mean and needn't be a level. Weight in a distant band can pull a mark far out, and the centre too.", "The shares of the highest filled and the lowest empty state are means over any states that are degenerate with them. Those within 0.3 eV can differ, since a flatter band nearby can outweigh that state.", "The rest of the states lies in shells that aren't named, such as most elements' outer s, or in no orbital, as between the atoms. Most metals' empty p shells aren't projected on, so their neighbours' counts and shares take in part of that weight.", "These states are calculated without spin–orbit coupling, which would split Se 4p.", "The remaining notes are on the crystal's structure and ground state.", "r²SCAN can choose the wrong magnetic order, or give one to a crystal that really has none."], "caution": "The crystal's structure or ground state is in some doubt; see the notes after the results.", "structure": {"cell": {"a": 7.405, "c": 20.745}, "sites": [["Na", "9d", 0.5, 0, 0.5], ["Cr", "9e", 0.5, 0, 0], ["Ti", "3a", 0, 0, 0], ["Se", "6c", 0, 0, 0.2664], ["Se", "18h", 0.165, 0.835, 0.5982]], "relaxed_in": "r²SCAN", "starting_structure": "a calculated one from the Alexandria database"}, "values": {"filled_shells": {"Cr 3d": {"electrons_per_atom": 4.7, "centre_eV": -2.28, "lower_mark_eV": -4.6, "upper_mark_eV": -1.1}, "Ti 3d": {"electrons_per_atom": 2.5, "centre_eV": -2.82, "lower_mark_eV": null, "upper_mark_eV": -1.4}, "Se 4p": {"electrons_per_atom": 4.8, "centre_eV": -2.75, "lower_mark_eV": -4.5, "upper_mark_eV": -1.0}}, "shares_within_0.3_eV_of_the_valence_band_top_percent": {"Se 4p": 87, "Cr 3d": 8, "Ti 3d": 3, "the rest": 2}, "shares_within_0.3_eV_of_the_conduction_band_bottom_percent": {"Ti 3d": 71, "Cr 3d": 15, "Se 4p": 9, "the rest": 5}, "shares_of_the_highest_filled_state_percent": {"Se 4p": 99, "the rest": 1}, "shares_of_the_lowest_empty_state_percent": {"Ti 3d": 55, "Cr 3d": 31, "Se 4p": 7, "the rest": 8}, "other_spins_edge_below_the_valence_band_top_eV": 0.07, "other_spins_edge_above_the_conduction_band_bottom_eV": 0.15, "top_and_bottom_have_opposite_spins": false}, "ground_state": {"method": "r²SCAN", "program": "our DFT code", "energy_above_hull_meV_per_atom": 10, "magnetic_order": "ferromagnetic", "kind_of_order_is_decided_in_this_method": false}, "notes_on_the_results": {"notes": ["Part of Ti 3d lies far down, among the s bands, which pull its lower mark down to −6.8 eV, so that isn't given as a value.", "The remaining notes are on the crystal's structure and ground state.", "The magnetic order is undecided, since the lowest states are too close to rank with confidence.", "Without a U, the gap in r²SCAN of a compound with moments on an open d shell can be several times too narrow."]}, "run_times": {"this_property": ["Our DFT code, r²SCAN single point with density of states (15 atoms, 5×5×5 k-mesh, 9×9×9 k-mesh for the density of states, spin-polarised): 73 s on 16 vCPUs (Intel Xeon)."]}}